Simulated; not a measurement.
{"formula": "TaOCl2", "space_group": "C2/m", "property": "Bader charges", "method": {"name": "r²SCAN+rVV10, with Bader's analysis of the density", "program": "our DFT code", "known_error": "In our tests on over 100 crystals, our DFT code's and VASP's mean charges of an element differed by 0.01 e in the median, and by about 0.3 e at most, in perchlorates, where our DFT code's match a calculation with all the electrons."}, "notes": ["A Bader charge is not an oxidation state: in a salt it's usually smaller, and in an alloy it also counts how the atoms share the space.", "Our own script averages the atoms' charges, and gives any maximum of the density on a bond between two like atoms of a non-metal or metalloid to those atoms.", "The values leave out spin–orbit coupling.", "The remaining notes are on the crystal's structure and ground state.", "The gap of a halide in r²SCAN+rVV10 is typically 25 to 35% too narrow, by our tests."], "structure": {"cell": {"a": 12.975, "b": 3.831, "c": 6.641, "beta": 105.46}, "sites": [["Ta", "4i", -0.0002, 0, 0.2181], ["O", "4i", 0.4986, 0, 0.2303], ["Cl", "4i", 0.1348, 0, 0.569], ["Cl", "4i", 0.1562, 0, 0.0827]], "relaxed_in": "r²SCAN+rVV10", "starting_structure": "a calculated one from the Open Quantum Materials Database"}, "values": {"mean_charges_e": {"Ta": 2.38, "O": -1.19, "Cl": -0.59}, "mean_basin_volumes_Å3": {"Ta": 11.3, "O": 14.3, "Cl": 26.9}}, "ground_state": {"method": "r²SCAN+rVV10", "program": "our DFT code", "energy_above_hull_meV_per_atom": 0, "magnetic_order": "none"}, "run_times": {"this_property": ["Our DFT code, r²SCAN+rVV10 single point with Bader charges (8 atoms, 240 k-points): 32 s on 4 vCPUs (Intel Xeon)."]}}